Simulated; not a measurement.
{"formula": "Rb6MoP4", "space_group": "P6_3mc", "property": "orbital make-up of the electronic states", "method": {"name": "r²SCAN+rVV10, with Löwdin's projections of the states", "program": "our DFT code", "known_error": "In our tests on 61 crystals, our DFT code and VASP agreed within 0.05 eV on a centre and 1 point on a share nine times in ten, but another choice of orbitals often changes a share by 10 to 60% of itself, and typically moves a centre by 0.1 eV, or by 0.3 for an early metal's d and 0.7 for a metal's p."}, "notes": ["Our DFT code projects the states on free atoms' orbitals, made orthogonal by Löwdin's method, and our own script averages over energy, so counts and shares are approximate.", "A shell's centre is the mean energy of the middle 80% of its filled states, over all its element's atoms, and its marks are the means around their 10% and 90% points. Its count includes its share of the bonds, so a formally empty shell has one too.", "Energies are from the valence-band top, and states are counted down to −17 eV. A shell may have gaps between its marks, so its centre is a mean and needn't be a level. Weight in a distant band can pull a mark far out, and the centre too.", "The shares of the highest filled and the lowest empty state are means over any states that are degenerate with them. Those within 0.3 eV can differ, since a flatter band nearby can outweigh that state.", "These states are calculated without spin–orbit coupling, which would split Rb 4p."], "caution": "Some of these results are doubtful; see the notes after them.", "values": {"filled_shells": {"Rb 4p": {"electrons_per_atom": 6.0, "centre_eV": -11.99, "lower_mark_eV": -12.4, "upper_mark_eV": -11.6}, "Mo 4d": {"electrons_per_atom": 5.1, "centre_eV": null, "lower_mark_eV": null, "upper_mark_eV": -2.2}, "P 3p": {"electrons_per_atom": 4.3, "centre_eV": -1.41, "lower_mark_eV": -2.5, "upper_mark_eV": -0.3}}, "shares_within_0.3_eV_of_the_valence_band_top_percent": {"P 3p": 92, "the rest": 8}, "shares_within_0.3_eV_of_the_conduction_band_bottom_percent": {"Mo 4d": 20, "P 3p": 8, "the rest": 72}, "shares_of_the_highest_filled_state_percent": {"P 3p": 96, "the rest": 4}, "shares_of_the_lowest_empty_state_percent": {"Mo 4d": 19, "P 3p": 2, "the rest": 78}}, "structure": {"cell": {"a": 10.326, "c": 8.26}, "sites": [["Rb", "6c", 0.1457, 0.8543, 0], ["Rb", "6c", 0.4666, 0.5334, 0.3121], ["Mo", "2b", "1/3", "2/3", 0.7065], ["P", "2b", "1/3", "2/3", 0.9853], ["P", "6c", 0.2098, 0.7902, 0.6179]], "relaxed_in": "r²SCAN+rVV10", "starting_structure": "a calculated one from the Alexandria database"}, "ground_state": {"method": "r²SCAN+rVV10", "program": "our DFT code", "energy_above_hull_meV_per_atom": 0, "magnetic_order": "none"}, "notes_on_the_results": {"notes": ["Part of Mo 4d lies far down, among the s bands, which pull its lower mark down to −5.7 eV, and can pull its centre too, which comes out at −2.38 eV, so neither is given as a value.", "The highest energy at which Rb 4p holds most of the states is −11.44 eV, and the next band begins 1.90 eV above that.", "The rest of the states lies in shells that aren't named, such as most elements' outer s, or in no orbital, as between the atoms. At the conduction-band bottom it is so large that the named shells are a poor description. Most metals' empty p shells aren't projected on, so their neighbours' counts and shares take in part of that weight.", "The remaining notes are on the crystal's structure and ground state.", "At its size, the gap in r²SCAN+rVV10 is typically 20 to 40% too narrow, by our tests, and can be under half the real one."]}, "run_times": {"this_property": ["Our DFT code, r²SCAN+rVV10 single point with density of states (22 atoms, 4×4×4 k-mesh, 7×7×7 k-mesh for the density of states): 70 s on 16 vCPUs (AMD EPYC)."]}}